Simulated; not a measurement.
{"series": "Br, at the dangling bond that H110 leaves in a stack of SiO₂ on Si(001) (model 3), and in stacks of the same bonding, by the channel's share of Ge", "what_changes": "the channel's share of Ge", "about": "These values are gathered from the members' own records, and the series may have further members that aren't given here. A pair of members is compared in the methods that have both. The methods disagree on it if two put it in opposite orders, each by more than any stated margin, and it's otherwise too close to tell if one is within that margin. Signs are counted likewise. A percentage is null where the mean size is within the margin. Agreement between methods doesn't show that they're right.", "quantities": [{"quantity": "the binding energy against the free atoms or radicals, in eV, with the Fermi level at mid-gap in the material that each member names", "methods_and_checks": [{"for": ["25%: a dangling bond on Si, backed by three Si, with Si₀.₇₅Ge₀.₂₅"], "about": "Plane-wave PAW DFT, with waves that fade out about a cutoff of 510 eV and end at 561, the one k-point (¼, ¼, ¼) and 0.01 eV of Gaussian smearing. The meta-GGA r²SCAN and the screened hybrid HSE06 each relaxed all the atoms, at a fixed lattice. The learned potential PET-MAD proposed the forms. Each defect is in its lowest held charge, and a group such as OH is whole unless a note says otherwise. A layer's band edges are calculated apart, in the same functional on a k-mesh, and lined up by the potential at its inner atoms. They are the bulk material's, and lack a thin layer's confinement, though a monolayer's are those of the lone sheet. A crystal's have r²SCAN's shift from spin–orbit coupling, which nothing else has, and a glass's lie in the tails of its bands. Against 10 measured activation energies of H₂'s reaction with dangling bonds and of the H's loss, with zero-point terms, HSE06 was 0.35 eV off on average (16% of their size). That missed our marks, but beat predicting no change between like cases. The others' mean misses were: HISS 0.36 eV (17%), r²SCAN 0.39 eV (18%). At the Si and Ge of a channel, its barriers counted from H₂ in the gas were on average 0.33 eV too low (21%), and its energies to free an H atom 0.48 eV too high (18%). Some of the measured barriers count from H₂ dissolved in the oxide, which could move that first error by 0.1 eV (6%) either way. Those are all in Si, SiGe, SiC or SiO₂, and no other material's, passivant's or step's energy was checked. r²SCAN's anharmonic X–H stretches were on average 2.6% from 12 measured ones, some of them on free surfaces. That failed our check, as it did no better between like cases than predicting no change. Against 10 measured levels of dangling bonds at Si and SiC under SiO₂, HSE06 was 0.58 eV off on average (28% of the gap). That failed our check, as it did no better between like cases than predicting no change. On Si its +1/0 levels were on average 0.31 eV too low (28%), and its 0/−1 levels 0.13 eV too high (12%). On SiC those of a C adatom over a second-layer C, which may not be the measured centre, were 2.01 eV too high (62%). Against 46 measured levels of main-group defects in bulk crystals, placed in the middle of such stacks' channels, HSE06 gave a value for 43, and was 0.13 eV off on average (7% of the gap). That missed our marks, but beat predicting no change between like cases. Against 24 measured levels of transition metals placed likewise, HSE06 was 0.18 eV off on average (13% of the gap). That passed our check. Against 9 measured levels in insulators, which are less surely assigned, HSE06 gave a value for 7, and was 0.54 eV off on average (8% of the insulator's calculated gap), mostly too low. That missed our marks, but beat predicting no change between like cases. Against 36 measured valence offsets at insulators, HSE06 was 0.73 eV off on average (36% of their size), mostly too low. That missed our marks, but beat predicting no change between like cases. HSE06's isotropic hyperfine couplings were a median of 22% from 9 measured ones. That missed our marks, but beat predicting no change between like cases. On SiO₂ on strained Si₀.₇₅Ge₀.₂₅(001): The disorder of so small a cell leaves a built-in field of about 0.5 V/nm in the film, in HSE06, which shifts its levels with depth. The alloy's order has two planes of pure Si and two of half Ge in turn, which a trend with depth will follow. The three planes beside interface 2 have no Ge."}, {"for": ["50%: a dangling bond on Si, backed by two Si and one Ge, with Si₀.₅Ge₀.₅"], "about": "Plane-wave PAW DFT, with waves that fade out about a cutoff of 510 eV and end at 561, the one k-point (¼, ¼, ¼) and 0.01 eV of Gaussian smearing. The meta-GGA r²SCAN and the screened hybrid HSE06 each relaxed all the atoms, at a fixed lattice. The learned potential PET-MAD proposed the forms. Each defect is in its lowest held charge, and a group such as OH is whole unless a note says otherwise. A layer's band edges are calculated apart, in the same functional on a k-mesh, and lined up by the potential at its inner atoms. They are the bulk material's, and lack a thin layer's confinement, though a monolayer's are those of the lone sheet. A crystal's have r²SCAN's shift from spin–orbit coupling, which nothing else has, and a glass's lie in the tails of its bands. Against 10 measured activation energies of H₂'s reaction with dangling bonds and of the H's loss, with zero-point terms, HSE06 was 0.35 eV off on average (16% of their size). That missed our marks, but beat predicting no change between like cases. The others' mean misses were: HISS 0.36 eV (17%), r²SCAN 0.39 eV (18%). At the Si and Ge of a channel, its barriers counted from H₂ in the gas were on average 0.33 eV too low (21%), and its energies to free an H atom 0.48 eV too high (18%). Some of the measured barriers count from H₂ dissolved in the oxide, which could move that first error by 0.1 eV (6%) either way. Those are all in Si, SiGe, SiC or SiO₂, and no other material's, passivant's or step's energy was checked. r²SCAN's anharmonic X–H stretches were on average 2.6% from 12 measured ones, some of them on free surfaces. That failed our check, as it did no better between like cases than predicting no change. Against 10 measured levels of dangling bonds at Si and SiC under SiO₂, HSE06 was 0.58 eV off on average (28% of the gap). That failed our check, as it did no better between like cases than predicting no change. On Si its +1/0 levels were on average 0.31 eV too low (28%), and its 0/−1 levels 0.13 eV too high (12%). On SiC those of a C adatom over a second-layer C, which may not be the measured centre, were 2.01 eV too high (62%). Against 46 measured levels of main-group defects in bulk crystals, placed in the middle of such stacks' channels, HSE06 gave a value for 43, and was 0.13 eV off on average (7% of the gap). That missed our marks, but beat predicting no change between like cases. Against 24 measured levels of transition metals placed likewise, HSE06 was 0.18 eV off on average (13% of the gap). That passed our check. Against 9 measured levels in insulators, which are less surely assigned, HSE06 gave a value for 7, and was 0.54 eV off on average (8% of the insulator's calculated gap), mostly too low. That missed our marks, but beat predicting no change between like cases. Against 36 measured valence offsets at insulators, HSE06 was 0.73 eV off on average (36% of their size), mostly too low. That missed our marks, but beat predicting no change between like cases. HSE06's isotropic hyperfine couplings were a median of 22% from 9 measured ones. That missed our marks, but beat predicting no change between like cases. For SiO₂ on strained Si₀.₅Ge₀.₅(001), the HSE06 barrier for electrons from Si₀.₅Ge₀.₅ into amorphous SiO₂, as a mean over its interfaces, is 0.70 eV (23%) under one laboratory's measurement. On SiO₂ on strained Si₀.₅Ge₀.₅(001): The disorder of so small a cell leaves a built-in field of about 0.5 V/nm in the film, in HSE06, which shifts its levels with depth."}], "members": [{"member": "25%: a dangling bond on Si, backed by three Si, with Si₀.₇₅Ge₀.₂₅", "note": "The stack was built round an H atom at this site, so a larger passivant may have less room than one that was there as the insulator grew.", "HSE06": 2.39, "HISS": 2.46, "r²SCAN": 2.57}, {"member": "50%: a dangling bond on Si, backed by two Si and one Ge, with Si₀.₅Ge₀.₅", "note": "The stack was built round an H atom at this site, so a larger passivant may have less room than one that was there as the insulator grew.", "HSE06": 2.38, "HISS": 2.47, "r²SCAN": 2.57}], "agreement": {"margin": 0.05, "all methods": {"on_each_member's_sign": {"agree": 2, "disagree": 0}, "on_each_pair's_order": {"agree": 0, "disagree": 0, "too_close_to_tell": 1}}, "HISS against HSE06": {"on_each_member's_sign": {"agree": 2, "disagree": 0}, "on_each_pair's_order": {"agree": 0, "disagree": 0, "too_close_to_tell": 1}, "mean_difference": 0.08, "mean_absolute_difference_as_percent_of_the_mean_size": 3.4, "mean_absolute_difference_in_changes_between_members_as_percent_of_their_mean_size": null}, "r²SCAN against HSE06": {"on_each_member's_sign": {"agree": 2, "disagree": 0}, "on_each_pair's_order": {"agree": 0, "disagree": 0, "too_close_to_tell": 1}, "mean_difference": 0.185, "mean_absolute_difference_as_percent_of_the_mean_size": 7.8, "mean_absolute_difference_in_changes_between_members_as_percent_of_their_mean_size": null}}}, {"quantity": "the energy that passivation takes up, in eV, with atoms exchanged with their elements and the Fermi level at mid-gap in the material that each member names", "methods_and_checks": [{"for": ["25%: a dangling bond on Si, backed by three Si, with Si₀.₇₅Ge₀.₂₅"], "about": "Plane-wave PAW DFT, with waves that fade out about a cutoff of 510 eV and end at 561, the one k-point (¼, ¼, ¼) and 0.01 eV of Gaussian smearing. The meta-GGA r²SCAN and the screened hybrid HSE06 each relaxed all the atoms, at a fixed lattice. The learned potential PET-MAD proposed the forms. Each defect is in its lowest held charge, and a group such as OH is whole unless a note says otherwise. A layer's band edges are calculated apart, in the same functional on a k-mesh, and lined up by the potential at its inner atoms. They are the bulk material's, and lack a thin layer's confinement, though a monolayer's are those of the lone sheet. A crystal's have r²SCAN's shift from spin–orbit coupling, which nothing else has, and a glass's lie in the tails of its bands. Against 10 measured activation energies of H₂'s reaction with dangling bonds and of the H's loss, with zero-point terms, HSE06 was 0.35 eV off on average (16% of their size). That missed our marks, but beat predicting no change between like cases. The others' mean misses were: HISS 0.36 eV (17%), r²SCAN 0.39 eV (18%). At the Si and Ge of a channel, its barriers counted from H₂ in the gas were on average 0.33 eV too low (21%), and its energies to free an H atom 0.48 eV too high (18%). Some of the measured barriers count from H₂ dissolved in the oxide, which could move that first error by 0.1 eV (6%) either way. Those are all in Si, SiGe, SiC or SiO₂, and no other material's, passivant's or step's energy was checked. r²SCAN's anharmonic X–H stretches were on average 2.6% from 12 measured ones, some of them on free surfaces. That failed our check, as it did no better between like cases than predicting no change. Against 10 measured levels of dangling bonds at Si and SiC under SiO₂, HSE06 was 0.58 eV off on average (28% of the gap). That failed our check, as it did no better between like cases than predicting no change. On Si its +1/0 levels were on average 0.31 eV too low (28%), and its 0/−1 levels 0.13 eV too high (12%). On SiC those of a C adatom over a second-layer C, which may not be the measured centre, were 2.01 eV too high (62%). Against 46 measured levels of main-group defects in bulk crystals, placed in the middle of such stacks' channels, HSE06 gave a value for 43, and was 0.13 eV off on average (7% of the gap). That missed our marks, but beat predicting no change between like cases. Against 24 measured levels of transition metals placed likewise, HSE06 was 0.18 eV off on average (13% of the gap). That passed our check. Against 9 measured levels in insulators, which are less surely assigned, HSE06 gave a value for 7, and was 0.54 eV off on average (8% of the insulator's calculated gap), mostly too low. That missed our marks, but beat predicting no change between like cases. Against 36 measured valence offsets at insulators, HSE06 was 0.73 eV off on average (36% of their size), mostly too low. That missed our marks, but beat predicting no change between like cases. HSE06's isotropic hyperfine couplings were a median of 22% from 9 measured ones. That missed our marks, but beat predicting no change between like cases. On SiO₂ on strained Si₀.₇₅Ge₀.₂₅(001): The disorder of so small a cell leaves a built-in field of about 0.5 V/nm in the film, in HSE06, which shifts its levels with depth. The alloy's order has two planes of pure Si and two of half Ge in turn, which a trend with depth will follow. The three planes beside interface 2 have no Ge."}, {"for": ["50%: a dangling bond on Si, backed by two Si and one Ge, with Si₀.₅Ge₀.₅"], "about": "Plane-wave PAW DFT, with waves that fade out about a cutoff of 510 eV and end at 561, the one k-point (¼, ¼, ¼) and 0.01 eV of Gaussian smearing. The meta-GGA r²SCAN and the screened hybrid HSE06 each relaxed all the atoms, at a fixed lattice. The learned potential PET-MAD proposed the forms. Each defect is in its lowest held charge, and a group such as OH is whole unless a note says otherwise. A layer's band edges are calculated apart, in the same functional on a k-mesh, and lined up by the potential at its inner atoms. They are the bulk material's, and lack a thin layer's confinement, though a monolayer's are those of the lone sheet. A crystal's have r²SCAN's shift from spin–orbit coupling, which nothing else has, and a glass's lie in the tails of its bands. Against 10 measured activation energies of H₂'s reaction with dangling bonds and of the H's loss, with zero-point terms, HSE06 was 0.35 eV off on average (16% of their size). That missed our marks, but beat predicting no change between like cases. The others' mean misses were: HISS 0.36 eV (17%), r²SCAN 0.39 eV (18%). At the Si and Ge of a channel, its barriers counted from H₂ in the gas were on average 0.33 eV too low (21%), and its energies to free an H atom 0.48 eV too high (18%). Some of the measured barriers count from H₂ dissolved in the oxide, which could move that first error by 0.1 eV (6%) either way. Those are all in Si, SiGe, SiC or SiO₂, and no other material's, passivant's or step's energy was checked. r²SCAN's anharmonic X–H stretches were on average 2.6% from 12 measured ones, some of them on free surfaces. That failed our check, as it did no better between like cases than predicting no change. Against 10 measured levels of dangling bonds at Si and SiC under SiO₂, HSE06 was 0.58 eV off on average (28% of the gap). That failed our check, as it did no better between like cases than predicting no change. On Si its +1/0 levels were on average 0.31 eV too low (28%), and its 0/−1 levels 0.13 eV too high (12%). On SiC those of a C adatom over a second-layer C, which may not be the measured centre, were 2.01 eV too high (62%). Against 46 measured levels of main-group defects in bulk crystals, placed in the middle of such stacks' channels, HSE06 gave a value for 43, and was 0.13 eV off on average (7% of the gap). That missed our marks, but beat predicting no change between like cases. Against 24 measured levels of transition metals placed likewise, HSE06 was 0.18 eV off on average (13% of the gap). That passed our check. Against 9 measured levels in insulators, which are less surely assigned, HSE06 gave a value for 7, and was 0.54 eV off on average (8% of the insulator's calculated gap), mostly too low. That missed our marks, but beat predicting no change between like cases. Against 36 measured valence offsets at insulators, HSE06 was 0.73 eV off on average (36% of their size), mostly too low. That missed our marks, but beat predicting no change between like cases. HSE06's isotropic hyperfine couplings were a median of 22% from 9 measured ones. That missed our marks, but beat predicting no change between like cases. For SiO₂ on strained Si₀.₅Ge₀.₅(001), the HSE06 barrier for electrons from Si₀.₅Ge₀.₅ into amorphous SiO₂, as a mean over its interfaces, is 0.70 eV (23%) under one laboratory's measurement. On SiO₂ on strained Si₀.₅Ge₀.₅(001): The disorder of so small a cell leaves a built-in field of about 0.5 V/nm in the film, in HSE06, which shifts its levels with depth."}], "members": [{"member": "25%: a dangling bond on Si, backed by three Si, with Si₀.₇₅Ge₀.₂₅", "note": "The stack was built round an H atom at this site, so a larger passivant may have less room than one that was there as the insulator grew.", "HSE06": -1.25, "HISS": -1.4, "r²SCAN": -1.42}, {"member": "50%: a dangling bond on Si, backed by two Si and one Ge, with Si₀.₅Ge₀.₅", "note": "The stack was built round an H atom at this site, so a larger passivant may have less room than one that was there as the insulator grew.", "HSE06": -1.24, "HISS": -1.41, "r²SCAN": -1.42}], "agreement": {"margin": 0.05, "all methods": {"on_each_member's_sign": {"agree": 2, "disagree": 0}, "on_each_pair's_order": {"agree": 0, "disagree": 0, "too_close_to_tell": 1}}, "HISS against HSE06": {"on_each_member's_sign": {"agree": 2, "disagree": 0}, "on_each_pair's_order": {"agree": 0, "disagree": 0, "too_close_to_tell": 1}, "mean_difference": -0.16, "mean_absolute_difference_as_percent_of_the_mean_size": 12.9, "mean_absolute_difference_in_changes_between_members_as_percent_of_their_mean_size": null}, "r²SCAN against HSE06": {"on_each_member's_sign": {"agree": 2, "disagree": 0}, "on_each_pair's_order": {"agree": 0, "disagree": 0, "too_close_to_tell": 1}, "mean_difference": -0.175, "mean_absolute_difference_as_percent_of_the_mean_size": 14.1, "mean_absolute_difference_in_changes_between_members_as_percent_of_their_mean_size": null}}}]}